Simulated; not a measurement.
{"material": "amorphous Ge₂₈Sb₁₃Te₅₃Se₆", "family": "selector and phase-change alloys", "design": {"base": "Te", "second": "Se", "second_percent": 6, "third": "Sb", "third_percent": 13, "fourth": "Ge", "fourth_percent": 28}, "nominal_atomic_percent": {"Ge": 28.0, "Sb": 13.0, "Se": 6.0, "Te": 53.0}, "method": "A learned potential (a NEP) cooled 6 melts of about 99 atoms (starting temperature 1200 K) at 0.7 to 6.3 K/ps, under 0.3 GPa, and another, PET-MAD, annealed them. r²SCAN+rVV10 then relaxed each glass's atoms and volume at 0 K. The melts were cooled under a load, which was chosen to bring six trial glasses near their measured densities. So fast a quench leaves more disorder than a real glass has, and the composition may really crystallise or unmix. The cells were relaxed in r²SCAN+rVV10 at one k-point, without spin, first by VASP and then more tightly by our DFT code, which moved a cell's atoms by up to 0.10 Å. The density, the neighbours, the spectrum and HSE06's levels are our DFT code's, of the cells as it left them. The moduli, the formation energy and any dielectric constant are VASP's, of the cells as VASP had left them. A cell counts as relaxed if no force is over 0.15 eV/Å. A learned potential proposes how the ions follow a strain or a field, and directions in which it slides are pinned. That can leave one cell's modulus a fifth too high. The moduli are Voigt's averages, an upper bound. Neighbours are counted within 0.4 Å of the sum of their covalent radii but not across four-membered rings, and their means are over the atoms. The mean bond length averages each kind of bond's median. The formation energy is from the elements' crystals and molecules, whose runs had their own cutoff and k-meshes, with no correction. The electrons' responses are plain r²SCAN's. The spectrum is our DFT code's, of independent electrons on a 2×2×2 mesh, with the empty bands raised by HSE06's shift. Tauc's line is fitted where α is 100,000 to 400,000 per cm. The index is at 1550 nm, from that spectrum alone. The index leaves out the defects' absorption, below the Tauc gap or under 0.25 eV in r²SCAN. A nearly gapless cell's index can be a fifth from the others'. The gap between a cell's HSE06 levels is left out where its gap at Γ in r²SCAN+rVV10 is under 0.25 eV, as such a cell may have a lower state with spin. In plain r²SCAN the mean gap of the cells whose HSE06 gaps are given is 0.43 eV at Γ, but 0.25 eV on the spectrum's mesh, so a gap at Γ can overstate a cell's band gap.", "check_against_measurements": {"summary": "Against measurements on chalcogenide films and glasses, this method's mean error, and its root-mean-square error in a change, were: density 3% low and 4% (32 cases, and 1 with no value); Young's modulus 14% low and 20% (32 cases); index 7% high and 11% (18 cases); dielectric constant κ 4% high and 24% (8 cases, and 2 with no value); Tauc gap 22% low and 29% (27 cases). Over amorphous materials of all sorts, they were 1% high and 2% for 50 bond lengths, and 1% high and 13% for 53 coordination numbers. Between like materials the Tauc gap did no better than predicting no change. There were too few cases to judge dielectric constant κ. No formation energy or thermal conductivity was compared. The check didn't have our DFT code's relaxation, spectra and levels, so the errors with those are untested.", "properties": {"density": {"bar": "met", "least_change_taken_as_resolved": "10%"}, "Young's modulus": {"bar": "missed, with an error in a change of 20%, against a bar of 13% and 44% for predicting no change", "least_change_taken_as_resolved": "22%"}, "refractive index": {"bar": "missed, with an error in a change of 11%, against a bar of 3.5% and 22% for predicting no change", "least_change_taken_as_resolved": "13%"}, "mean bond length": {"bar": "missed, with an error in a change of 2.7% among films, against a bar of 2% and 22% for predicting no change", "least_change_taken_as_resolved": "4%"}, "mean coordination number": {"bar": "missed, with an error in a change of 13% (15% among films), against a bar of 10% and 69% for predicting no change", "least_change_taken_as_resolved": "17%"}}, "failed": {"Tauc gap, between like materials": "an error in a change of 29%, against a bar of 9% and 24% for predicting no change"}}, "caution": "Some of these results are doubtful; see the notes after them.", "density_g_per_cm3": {"mean": 5.519, "standard_error": 0.064, "cells": 5}, "youngs_modulus_gpa": null, "refractive_index": {"mean": 4.488, "standard_error": 0.121, "cells": 5}, "tauc_gap_ev": {"mean": 0.592, "standard_error": 0.06, "cells": 5}, "mean_coordination": {"mean": 2.77, "standard_error": 0.009, "cells": 5}, "mean_bond_length_angstrom": {"mean": 2.727, "standard_error": 0.015, "cells": 5}, "formation_energy_ev_per_atom": {"mean": 0.011, "standard_error": 0.003, "cells": 5}, "reuss_lower_bound_on_youngs_modulus_gpa": null, "neighbours": {"Ge": {"Ge": {"number": 0.273, "median_distance_angstrom": 2.538}, "Sb": {"number": 0.036, "median_distance_angstrom": 2.698}, "Se": {"number": 0.446, "median_distance_angstrom": 2.457}, "Te": {"number": 2.748, "median_distance_angstrom": 2.692}}, "Sb": {"Ge": {"number": 0.078, "median_distance_angstrom": 2.698}, "Sb": {"number": 0.031, "median_distance_angstrom": 3.094}, "Se": {"number": 0.094, "median_distance_angstrom": 2.619}, "Te": {"number": 3.109, "median_distance_angstrom": 2.893}}, "Se": {"Ge": {"number": 2.067, "median_distance_angstrom": 2.457}, "Sb": {"number": 0.2, "median_distance_angstrom": 2.619}}, "Te": {"Ge": {"number": 1.452, "median_distance_angstrom": 2.692}, "Sb": {"number": 0.757, "median_distance_angstrom": 2.893}, "Te": {"number": 0.099, "median_distance_angstrom": 2.821}}}, "spectrum": {"note": "Near and below the gap it includes the defect states that so fast a quench leaves. There one cell's transition can dominate, and so coarse a mesh can exaggerate it. Points that those lowest transitions dominate are left out.", "photon_energy_ev": [0.1, 1.1, 1.6, 2.1, 2.6, 3.1, 3.6], "epsilon_2": [0.0, 7.36, 11.67, 15.586, 17.405, 16.481, 14.959]}, "each_cells_hse06_gap_between_levels_at_gamma_ev": [null, 0.641, 0.6, 0.544, 0.808], "hse06_shift_of_the_spectrum_ev": 0.281, "each_cells_refractive_index": [4.733, 4.809, 4.352, 4.325, 4.254], "notes_on_the_results": {"why_null": "Values of youngs_modulus_gpa and reuss_lower_bound_on_youngs_modulus_gpa that aren't known to be sound are left out.", "remarks": ["2 of the 6 melts showed Bragg peaks at first, and ended amorphous only when cooled again, faster.", "1 of the 6 melts ended with crystallites or stacked layers, and is left out.", "Cell 1 gave no response to a field. As VASP had left it, its gap in r²SCAN is under 0.25 eV, which is too narrow for a finite field.", "Cell 2 gave no response to a field. The electrons didn't reach self-consistency.", "Cell 3 gave no response to a field. As VASP had left it, its gap in r²SCAN is under 0.25 eV on the spectrum's finer mesh, which is too narrow for a finite field, and its response is left out.", "HSE06's highest filled and lowest empty levels at Γ may be a defect's.", "HSE06's shift is how much further apart it puts the six levels on each side of the gap, on average, than r²SCAN does.", "Tauc's line is fitted to the cells' mean r²SCAN spectrum of independent electrons, raised by HSE06's shift, where α is 100,000 to 400,000 cm⁻¹.", "The cells that have a spectrum have a mean density of 5.519 g/cm³.", "These cells' mean spectrum absorbs at the index's wavelength (α is about 50,000 cm⁻¹), so that figure is the real part."]}, "run_times": ["melt and quench on a learned NEP in LAMMPS, and an anneal on PET-MAD-S 1.6, 6 runs (96 to 104 atoms): 714 to 967 s each on 4 vCPUs (Intel Xeon).", "r²SCAN+rVV10 relaxation in our DFT code, 5 runs (96 to 104 atoms): 79 to 153 s each on 8 vCPUs (AMD EPYC).", "r²SCAN optical spectrum and HSE06 levels in our DFT code, 5 runs (96 to 104 atoms): 134 to 302 s each on 16 vCPUs (AMD EPYC, Intel Xeon)."]}